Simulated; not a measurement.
{"series": "Ions by the loss of Cp from YCpₙ, in the gas", "what_changes": "the number of Cp ligands, n", "about": "These values are gathered from the members' own records, and the series may have further members that aren't given here. A pair of members is compared in the methods that have both. The methods disagree on it if two put it in opposite orders, each by more than any stated margin, and it's otherwise too close to tell if one is within that margin. Signs are counted likewise. A percentage is null where the mean size is within the margin. Agreement between methods doesn't show that they're right.", "quantities": [{"quantity": "the threshold at 0 K of dissociative attachment, with the electron on what is lost, in eV", "methods_and_checks": ["A threshold is the least energy that an electron has to bring for the parts at rest, with no barrier or resonance calculated, and a negative one means that the step gives out energy. Single points in PySCF, in a triple-zeta basis with diffuse functions (quadruple zeta for CCSD(T)), on ωB97X-D3(BJ) structures, with a shared spin–orbit shift and, unless the value is vertical, zero-point energy. A member may never have been made. Each ion has the lowest form that any start reached. Other isomers weren't searched for, and may lie lower. Thresholds of attachment aren't checked against measurements."], "members": [{"member": "e⁻ + YCp → Y + Cp⁻", "note": "The methods disagree on the spin of YCp: the triplet is lower in r²SCAN-D4, by up to 0.21 eV. The relaxed YCp is taken as the singlet in every method. One determinant may give only part of the spin–orbit lowering of the free Y, so thresholds that produce it may be too high.", "ωB97M-V": 2.27, "PBE0-D3(BJ)": 2.23, "r²SCAN-D4": 2.0, "B2GP-PLYP-D3(BJ)": 2.39, "CCSD(T)": 2.45}, {"member": "e⁻ + YCp2 → YCp + Cp⁻", "note": "The methods disagree on the spin of YCp: the triplet is lower in r²SCAN-D4, by up to 0.21 eV. The relaxed YCp is taken as the singlet in every method.", "ωB97M-V": 2.32, "PBE0-D3(BJ)": 2.55, "r²SCAN-D4": 2.77, "B2GP-PLYP-D3(BJ)": 2.42}, {"member": "e⁻ + YCp3 → YCp2 + Cp⁻", "ωB97M-V": 2.39, "PBE0-D3(BJ)": 2.21, "r²SCAN-D4": 2.2, "B2GP-PLYP-D3(BJ)": 2.41}], "agreement": {"margin": 0.05, "all methods": {"on_each_member's_sign": {"agree": 3, "disagree": 0}, "on_each_pair's_order": {"agree": 0, "disagree": 1, "too_close_to_tell": 2}}, "PBE0-D3(BJ) against ωB97M-V": {"on_each_member's_sign": {"agree": 3, "disagree": 0}, "on_each_pair's_order": {"agree": 0, "disagree": 1, "too_close_to_tell": 2}, "mean_difference": 0.00333, "mean_absolute_difference_as_percent_of_the_mean_size": 6.4, "mean_absolute_difference_in_changes_between_members_as_percent_of_their_mean_size": 341.7}, "r²SCAN-D4 against ωB97M-V": {"on_each_member's_sign": {"agree": 3, "disagree": 0}, "on_each_pair's_order": {"agree": 1, "disagree": 1, "too_close_to_tell": 1}, "mean_difference": -0.00333, "mean_absolute_difference_as_percent_of_the_mean_size": 13.0, "mean_absolute_difference_in_changes_between_members_as_percent_of_their_mean_size": 600.0}, "B2GP-PLYP-D3(BJ) against ωB97M-V": {"on_each_member's_sign": {"agree": 3, "disagree": 0}, "on_each_pair's_order": {"agree": 0, "disagree": 0, "too_close_to_tell": 3}, "mean_difference": 0.08, "mean_absolute_difference_as_percent_of_the_mean_size": 3.4, "mean_absolute_difference_in_changes_between_members_as_percent_of_their_mean_size": 83.3}}}, {"quantity": "the threshold at 0 K of dissociative ionisation, in eV", "methods_and_checks": ["A threshold is the least energy that an electron has to bring for the parts at rest, with no barrier or resonance calculated, and a negative one means that the step gives out energy. Single points in PySCF, in a triple-zeta basis with diffuse functions (quadruple zeta for CCSD(T)), on ωB97X-D3(BJ) structures, with a shared spin–orbit shift and, unless the value is vertical, zero-point energy. A member may never have been made. Each ion has the lowest form that any start reached. Other isomers weren't searched for, and may lie lower. The check that follows covers only the members that are marked as within it. On 16 measured thresholds of dissociative ionisation (of halomethanes, three hydrides and three carbonyls), ωB97M-V is off by a mean of 0.25 eV (2.1%), which passes the limit of 3% that was set beforehand, as do its trends."], "members": [{"member": "e⁻ + YCp → Y⁺ + Cp + 2 e⁻", "note": "The methods disagree on the spin of YCp: the triplet is lower in r²SCAN-D4, by up to 0.21 eV. The relaxed YCp is taken as the singlet in every method. The methods disagree on the spin of Y⁺: the triplet is lower in PBE0-D3(BJ) and r²SCAN-D4, by up to 0.10 eV. The relaxed Y⁺ is taken as the singlet in every method. Its own record has more doubts.", "ωB97M-V": 10.22, "PBE0-D3(BJ)": 10.22, "r²SCAN-D4": 9.85, "B2GP-PLYP-D3(BJ)": 10.35, "CCSD(T)": 10.37}, {"member": "e⁻ + YCp2 → YCp⁺ + Cp + 2 e⁻", "ωB97M-V": 9.65, "PBE0-D3(BJ)": 9.59, "r²SCAN-D4": 9.54, "B2GP-PLYP-D3(BJ)": 9.76}, {"member": "e⁻ + YCp3 → YCp2⁺ + Cp + 2 e⁻", "ωB97M-V": 8.84, "PBE0-D3(BJ)": 8.66, "r²SCAN-D4": 8.67, "B2GP-PLYP-D3(BJ)": 8.96}], "agreement": {"margin": 0.05, "all methods": {"on_each_member's_sign": {"agree": 3, "disagree": 0}, "on_each_pair's_order": {"agree": 3, "disagree": 0}}, "PBE0-D3(BJ) against ωB97M-V": {"on_each_member's_sign": {"agree": 3, "disagree": 0}, "on_each_pair's_order": {"agree": 3, "disagree": 0}, "mean_difference": -0.08, "mean_absolute_difference_as_percent_of_the_mean_size": 0.8, "mean_absolute_difference_in_changes_between_members_as_percent_of_their_mean_size": 13.0}, "r²SCAN-D4 against ωB97M-V": {"on_each_member's_sign": {"agree": 3, "disagree": 0}, "on_each_pair's_order": {"agree": 3, "disagree": 0}, "mean_difference": -0.217, "mean_absolute_difference_as_percent_of_the_mean_size": 2.3, "mean_absolute_difference_in_changes_between_members_as_percent_of_their_mean_size": 18.8}, "B2GP-PLYP-D3(BJ) against ωB97M-V": {"on_each_member's_sign": {"agree": 3, "disagree": 0}, "on_each_pair's_order": {"agree": 3, "disagree": 0}, "mean_difference": 0.12, "mean_absolute_difference_as_percent_of_the_mean_size": 1.3, "mean_absolute_difference_in_changes_between_members_as_percent_of_their_mean_size": 1.4}}}, {"quantity": "the threshold at 0 K of dissociative attachment, with the electron on what remains, in eV", "methods_and_checks": ["A threshold is the least energy that an electron has to bring for the parts at rest, with no barrier or resonance calculated, and a negative one means that the step gives out energy. Single points in PySCF, in a triple-zeta basis with diffuse functions (quadruple zeta for CCSD(T)), on ωB97X-D3(BJ) structures, with a shared spin–orbit shift and, unless the value is vertical, zero-point energy. A member may never have been made. Each ion has the lowest form that any start reached. Other isomers weren't searched for, and may lie lower. Thresholds of attachment aren't checked against measurements."], "members": [{"member": "e⁻ + YCp2 → YCp⁻ + Cp", "ωB97M-V": 3.78, "PBE0-D3(BJ)": 3.66, "r²SCAN-D4": 3.54, "B2GP-PLYP-D3(BJ)": 3.95}, {"member": "e⁻ + YCp3 → YCp2⁻ + Cp", "note": "In ωB97M-V, YCp2⁻ is a mixture of spins (⟨S²⟩ is 0.22, against 0.00 for a pure singlet), and no energy is corrected for that.", "ωB97M-V": 3.86, "PBE0-D3(BJ)": 3.56, "r²SCAN-D4": 3.41, "B2GP-PLYP-D3(BJ)": 3.92}], "agreement": {"margin": 0.05, "all methods": {"on_each_member's_sign": {"agree": 2, "disagree": 0}, "on_each_pair's_order": {"agree": 0, "disagree": 1}}, "PBE0-D3(BJ) against ωB97M-V": {"on_each_member's_sign": {"agree": 2, "disagree": 0}, "on_each_pair's_order": {"agree": 0, "disagree": 1}, "mean_difference": -0.21, "mean_absolute_difference_as_percent_of_the_mean_size": 5.5, "mean_absolute_difference_in_changes_between_members_as_percent_of_their_mean_size": 225.0}, "r²SCAN-D4 against ωB97M-V": {"on_each_member's_sign": {"agree": 2, "disagree": 0}, "on_each_pair's_order": {"agree": 0, "disagree": 1}, "mean_difference": -0.345, "mean_absolute_difference_as_percent_of_the_mean_size": 9.0, "mean_absolute_difference_in_changes_between_members_as_percent_of_their_mean_size": 262.5}, "B2GP-PLYP-D3(BJ) against ωB97M-V": {"on_each_member's_sign": {"agree": 2, "disagree": 0}, "on_each_pair's_order": {"agree": 0, "disagree": 0, "too_close_to_tell": 1}, "mean_difference": 0.115, "mean_absolute_difference_as_percent_of_the_mean_size": 3.0, "mean_absolute_difference_in_changes_between_members_as_percent_of_their_mean_size": 137.5}}}]}